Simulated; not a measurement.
{"formula": "Sr6PtSb2", "space_group": "P-62m", "property": "relaxed structure and formation energy", "method": {"name": "r²SCAN+rVV10", "program": "dft", "known_error": "On compounds with a large volume per atom in our tests, it missed measured formation enthalpies by 0.06 eV per atom and volumes by 1.7% on average. Its competing phases and elements may have used any of our builds. Put on one zero, their energies agreed within 0.13 meV per atom in nine of ten, but about one magnetic run in fifty ended in another state."}, "notes": ["A learned potential took the relaxation's first steps, and DFT finished it. No distortion of lower symmetry was looked for, except any that an order of spins or orbitals brings, so the crystal may be unstable against one.", "The values with spin–orbit coupling rest on a further run, with no atom moved and the spins started along c. All the others leave it out.", "The hull is built from a list of measured and predicted phases of these elements, in the same method. Most of those were relaxed by a learned potential and then loosely by DFT, which in a few left the potential's cell as it was.", "In our tests the cohesive energies of 22 transition metals missed by 0.4 eV per atom on average, and a compound carries its elements' errors in proportion.", "The states at the Fermi level are averaged over about 0.1 eV.", "A label such as Sr1 counts that element's sites, in the structure's order.", "The formation energy is relative to fcc Sr (ferromagnetic in r²SCAN+rVV10, unlike the real metal; the moments lower that metal by about 8 meV per Sr atom), fcc Pt and rhombohedral Sb.", "Our list of phases has no other structure of this formula, so none was compared."], "caution": "Some of these results are doubtful; see the notes after them.", "structure": {"cell": {"a": 8.717, "c": 4.755}, "sites": [["Sr", "3f", 0.408, 0, 0], ["Sr", "3g", 0.7552, 0, 0.5], ["Pt", "1a", 0, 0, 0], ["Sb", "2d", "1/3", "2/3", 0.5]], "relaxed_in": "r²SCAN+rVV10", "before_relaxation": {"source": "a calculated one from the Alexandria database", "space_group": "P-62m", "cell": {"a": 8.81, "c": 4.784}, "sites": [["Sr", "3f", 0.4066, 0, 0], ["Sr", "3g", 0.7551, 0, 0.5], ["Pt", "1a", 0, 0, 0], ["Sb", "2d", "1/3", "2/3", 0.5]]}}, "values": {"formation_energy_eV_per_atom": -0.879, "energy_above_hull_meV_per_atom": 80, "cohesive_energy_eV_per_atom": 3.48, "band_gap_eV": 0.0, "states_at_fermi_level_per_eV_per_atom": 0.36, "unenhanced_sommerfeld_coefficient_mJ_per_K2_per_mol_of_atoms": 0.84, "density_g_per_cm3": 5.12, "volume_Å3_per_atom": 34.76, "magnetic_order": "ferromagnetic", "kind_of_order_is_decided_in_this_method": false, "net_moment_μB_per_formula_unit": 0.82, "formation_energy_with_spin_orbit_eV_per_atom": -0.873, "band_gap_with_spin_orbit_eV": 0.0, "states_at_fermi_level_with_spin_orbit_per_eV_per_atom": 0.34, "dimensions_of_bonding": 3, "is_polar": false, "nearest_neighbours_Å": {"Sr–Pt": 3.19, "Sr–Sb": 3.36}, "neighbours": {"Sr1": "4 Sb at 3.55 Å, 1 Pt at 3.56 Å and 6 Sr (2 at 3.85 and 4 at 3.91 Å)", "Sr2": "2 Pt at 3.19 Å, 2 Sb at 3.36 Å and 8 Sr (2 at 3.70, 2 at 3.85 and 4 at 3.91 Å)", "Pt": "9 Sr (6 at 3.19 and 3 at 3.56 Å) [tricapped trigonal prism]", "Sb": "9 Sr (3 at 3.36 and 6 at 3.55 Å) [tricapped trigonal prism]"}, "lowest_mixture_of_other_formulas": [{"formula": "Sr5Sb3", "space_group": "P6_3/mcm", "share_of_atoms": 0.593, "formation_energy_eV_per_atom": -1.224, "structure_is_from": "the Materials Project"}, {"formula": "Sr7Pt3", "space_group": "Pnma", "share_of_atoms": 0.337, "formation_energy_eV_per_atom": -0.628, "structure_is_from": "the Materials Project"}, {"formula": "Sr6Pt", "space_group": "Pnma", "share_of_atoms": 0.071, "formation_energy_eV_per_atom": -0.323, "structure_is_from": "Alexandria"}], "energy_above_that_mixture_meV_per_atom": 80}, "notes_on_the_results": {"notes": ["The magnetic order is undecided, since a rougher run with opposed spins, which are slight within the atomic spheres, ended near or below parallel spins and wasn't followed up. DFT often gives a metal weak moments that the real one lacks, so this one's may not be real."]}, "run_times": {"relaxation_and_ground_state": ["The learned potential PET-MAD, first guess at the structure, which DFT may not use (9 atoms): 10 s on 4 vCPUs (AMD EPYC).", "r²SCAN+rVV10 single point, 6 runs (9 atoms): from 10 s (128 k-points, light settings) to 37 s (128 k-points, spin-polarised, light settings) on 4 vCPUs, summing to 2.3 min.", "r²SCAN+rVV10 single point, 5 runs (spin-polarised): from 13 s (9 atoms, 128 k-points, light settings) to 41 s (18 atoms, 64 k-points, light settings) on 16 vCPUs (AMD EPYC), summing to 1.7 min.", "r²SCAN+rVV10 relaxation (9 atoms, 200 k-points, spin-polarised, 4 steps): 25 s on 16 vCPUs (AMD EPYC).", "r²SCAN+rVV10 single point with band energies (9 atoms, 396 k-points, bands at 88 k-points, spin-polarised): 28 s on 16 vCPUs (AMD EPYC).", "r²SCAN+rVV10 single point with density of states (9 atoms, 96 k-points, 768-point k-mesh for the density of states, spin-polarised): 23 s on 16 vCPUs (AMD EPYC).", "r²SCAN+rVV10+SOC single point with density of states (9 atoms, 96 k-points, 768-point k-mesh for the density of states): 2.2 min on 16 vCPUs (AMD EPYC).", "Together these used 94 vCPU-minutes."]}}